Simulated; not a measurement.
{"formula": "Hf3SnO8", "space_group": "P2", "property": "lattice thermal conductivity", "of": {"temperature_K": 300}, "method": {"name": "the phonons' Boltzmann equation with three-phonon, four-phonon and isotope scattering, and wave-like tunnelling between branches, on forces from r²SCAN", "program": "The DFT code, phono3py 4.13 and FourPhonon 1.3, with our own scripts for the force constants", "known_error": "In our test of r²SCAN near 300 K on 44 crystals that are bonded in three dimensions, it lay typically 13% above single crystals' measured values and 50% above polycrystals', and one in ten was off by a factor of 2."}, "notes": ["The crystal is taken as perfectly ordered, and any mixing of its elements on one kind of site, as in a solid solution, would usually lower the conductivity, and greatly if their masses differ widely.", "The conductivity is a mean over directions, for the perfect lattice as it is at 0 K, whether or not that survives to this temperature.", "The force constants were fitted to the forces in 142 randomly displaced supercells, with Born charges found by perturbation theory with r²SCAN.", "The strongest bonds set the cubic forces' share, which says little of a loosely held atom.", "The carriers' medians are weighted by the heat that each mode carries, and that of the free path needn't be the product of the other two. These medians follow whichever modes still carry the heat, so more scattering can raise them.", "Branches are counted from the lowest at each wavevector.", "The phonons' mesh has 729 wavevectors, and a listed mode's share of the heat is that of all its equivalent wavevectors together. The modes nearest Γ also stand for the longer waves that the mesh misses, so their shares, and those of the lowest frequencies, depend on the mesh.", "Tunnelling between branches is in the conductivity, and is left out of the shares of the heat and of the medians.", "The grains' walls are taken to scatter every phonon. The values by axis within one grain have the bulk crystal's tunnelling.", "An element's sites are numbered in the order in which the structure lists them.", "Wavevectors q are in the reciprocal axes of the conventional cell.", "The values leave out spin–orbit coupling.", "The remaining notes are on the crystal's structure and ground state.", "The gap in r²SCAN is typically 20 to 30% too narrow, by our tests."], "structure": {"cell": {"a": 4.882, "b": 5.728, "c": 5.217, "beta": 90.51}, "sites": [["Hf", "1a", 0, 0, 0], ["Hf", "1b", 0, 0.6424, 0.5], ["Hf", "1c", 0.5, 0.4998, 0], ["Sn", "1d", 0.5, 0.1474, 0.5], ["O", "2e", 0.2208, 0.7115, 0.83], ["O", "2e", 0.231, 0.9239, 0.329], ["O", "2e", 0.2729, 0.4225, 0.3251], ["O", "2e", 0.2752, 0.2105, 0.8249]], "relaxed_in": "r²SCAN", "starting_structure": "a calculated one from the Materials Project"}, "values": {"conductivity_W_per_m_K": 11, "conductivity_by_axis_W_per_m_K": {"a": 13, "b": 8.5, "c": 13}, "isotopically_pure_conductivity_W_per_m_K": 11, "conductivity_in_100_nm_grains_W_per_m_K": 6.8, "conductivity_by_axis_within_one_100_nm_grain_W_per_m_K": {"a": 7.3, "b": 5.2, "c": 7.9}, "frequency_below_which_heat_is_carried_in_100_nm_grains_cm-1": {"50%": 87, "90%": 291}, "percent_of_heat_by_the_lowest_three_branches_in_100_nm_grains": 57, "lattice_thermal_diffusivity_mm2_per_s": 4.4, "isochoric_heat_capacity_MJ_per_m3_K": 2.6, "heat_carriers": {"median_free_path_nm": 58, "median_speed_km_per_s": 2.7, "median_lifetime_ps": 19, "percent_of_heat_capacity_that_carries_half_the_heat": 1.0}, "frequency_below_which_heat_is_carried_cm-1": {"50%": 63, "90%": 216}, "percent_of_heat_by_frequency_cm-1": {"0 to 50": 38, "50 to 100": 35, "100 to 150": 11, "150 to 200": 5, "200 to 250": 3, "250 to 300": 3, "300 to 350": 2, "over 350": 3}, "percent_of_heat_by_branch": {"1": 26, "2": 25, "3": 22, "4": 2, "5": 3, "6": 3, "7 to 36": 19}, "modes_that_carry_the_most_heat": [{"branch": 3, "at": "q = (1/9, 0, 0)", "equivalent_wavevectors": 2, "frequency_cm-1": 44, "speed_km_per_s": 5.7, "lifetime_ps": 79, "percent_of_heat": 3.7}, {"branch": 2, "at": "q = (0, 0, 1/9)", "equivalent_wavevectors": 2, "frequency_cm-1": 24, "speed_km_per_s": 3.3, "lifetime_ps": 180, "percent_of_heat": 2.6}, {"branch": 3, "at": "q = (0, 0, 1/9)", "equivalent_wavevectors": 2, "frequency_cm-1": 41, "speed_km_per_s": 5.5, "lifetime_ps": 56, "percent_of_heat": 2.2}, {"branch": 1, "at": "q = (0, 1/9, 1/9)", "equivalent_wavevectors": 4, "frequency_cm-1": 31, "speed_km_per_s": 3.2, "lifetime_ps": 99, "percent_of_heat": 2.1}, {"branch": 3, "at": "q = (0, 1/9, 0)", "equivalent_wavevectors": 2, "frequency_cm-1": 35, "speed_km_per_s": 5.3, "lifetime_ps": 61, "percent_of_heat": 1.9}, {"branch": 1, "at": "q = (1/9, 0, 0)", "equivalent_wavevectors": 2, "frequency_cm-1": 25, "speed_km_per_s": 3.5, "lifetime_ps": 96, "percent_of_heat": 1.6}, {"branch": 3, "at": "q = (1/9, 1/9, 0)", "equivalent_wavevectors": 4, "frequency_cm-1": 60, "speed_km_per_s": 5.6, "lifetime_ps": 23, "percent_of_heat": 1.6}, {"branch": 2, "at": "q = (1/9, 1/9, 0)", "equivalent_wavevectors": 4, "frequency_cm-1": 31, "speed_km_per_s": 3.0, "lifetime_ps": 76, "percent_of_heat": 1.6}], "heat_capacity_weighted_anharmonic_linewidth_percent_of_frequency": 1.3, "cubic_forces_at_classical_thermal_displacements_percent_of_harmonic": 13, "four_phonon_percent_of_heat_carrying_phonons_scattering": 3, "tunnelling_percent_of_conductivity": 3}, "ground_state": {"method": "r²SCAN", "program": "dft", "energy_above_hull_meV_per_atom": 34, "magnetic_order": "none"}, "notes_on_the_results": {"notes": ["The conductivity would be 3% higher without four-phonon scattering, and unchanged in the relaxation-time approximation.", "Our own correction for the longest sound waves, which phono3py's mesh samples poorly, gives 14% of the conductivity.", "Tunnelling isn't calculated again for the mean values without four-phonon scattering, with one isotope of each element and in grains, but is held at 0.31 W/(m K).", "By the fitted force constants, the lowest optical mode at Γ is 109 cm⁻¹, moving the atoms mostly along b, with 82% of its kinetic energy on Hf (38% on Hf2 and 27% on Hf3) and 12% on Sn; and the lowest mode of the waves that double the cell, at q = (1/2, 1/2, 0), is 62 cm⁻¹, with 83% of its kinetic energy on Hf (32% on Hf2 and 31% on Hf1).", "A separate calculation of its harmonic spectrum, by frozen waves, found no imaginary mode at its own wavevectors."]}, "run_times": {"this_property": ["Drawing of randomly displaced supercells: 2 s on 4 vCPUs (AMD EPYC).", "r²SCAN single point, 40 runs: from 11 s (60 atoms, 9 k-points) to 32 s (60 atoms, 12 k-points) on 16 vCPUs (AMD EPYC), summing to 11 min.", "r²SCAN single point, 106 runs: from 14 s (36 atoms, 6 k-points) to 49 s (60 atoms, 6 k-points) on 4 vCPUs (AMD EPYC), summing to 48 min.", "r²SCAN DFPT permittivity and Born charges with their ground state (12 atoms, 72 k-points, further k-points of its own for the field's response): 1.8 min on 4 vCPUs (AMD EPYC 7R43).", "phono3py and FourPhonon, phonon Boltzmann transport with three-phonon scattering and randomly sampled four-phonon processes, after a fit of force constants to given forces (12 atoms, 729 three-phonon q-points): 8.2 min on 16 vCPUs (AMD EPYC).", "Together these used 8.4 vCPU-hours."]}}